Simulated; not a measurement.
{"formula": "WO3", "space_group": "Im-3", "property": "Seebeck coefficient against doping and temperature", "of": {"carriers": "holes"}, "method": {"name": "Boltzmann equation at a constant relaxation time, on HSE06's bands with spin–orbit coupling, as our own script fitted them to its levels and r²SCAN's", "program": "The DFT code and BoltzTraP2 26.3.1", "known_error": "In our only tests with gaps over 1 eV in r²SCAN, on three oxides and TiCoSb, whose gaps reach 2.2 eV, it fell short of all 14 measured coefficients, typically by a third."}, "notes": ["BoltzTraP2 interpolated the bands from 194 k-points that symmetry leaves distinct, and misses further points near the edges by about 1 meV.", "Each mass is that of one parabolic band with as many holes and the same conductivity or Seebeck coefficient.", "While one sign of carrier conducts, the coefficient depends on how the relaxation time changes with energy, and not on its length. The second set of values has scattering in proportion to the density of states, which in doped crystals missed measurements by more, nearly always falling short, and sometimes had the wrong sign.", "Doping only moves the Fermi level in the static crystal's bands, which is crude at 10²¹ per cm³. Phonon drag and polarons are left out, and whether the crystal can be so doped or so heated isn't calculated.", "The remaining notes are on the crystal's structure and ground state.", "The gap in r²SCAN is typically 20 to 30% too narrow, by our tests.", "With spin–orbit coupling a gap in r²SCAN is usually too narrow, so it needn't be nearer the real one than the gap without."], "caution": "Some of these results are doubtful; see the notes after them.", "structure": {"cell": {"a": 7.476}, "sites": [["W", "8c", 0.25, 0.25, 0.25], ["O", "24g", 0, 0.2159, 0.2802]], "relaxed_in": "r²SCAN", "starting_structure": "a calculated one from the Materials Project"}, "values": {"net_doping_per_cm3": [1e+18, 1e+19, 1e+20, 1e+21], "seebeck_coefficient_microvolt_per_K": {"300 K": [823, 625, 427, 227], "600 K": [874, 676, 478, 278], "900 K": [902, 704, 505, 306]}, "seebeck_coefficient_with_scattering_by_density_of_states_microvolt_per_K": {"300 K": [830, 631, 433, 236], "600 K": [882, 683, 485, 285], "900 K": [899, 708, 509, 309]}, "conductivity_over_relaxation_time_1e18_per_ohm_m_s": {"300 K": [0.0069, 0.069, 0.69, 7.1], "600 K": [0.0074, 0.074, 0.74, 7.5], "900 K": [0.0076, 0.077, 0.77, 7.7]}, "fermi_level_below_the_valence_band_top_eV": {"300 K": [-0.19, -0.13, -0.07, 0.0], "600 K": [-0.42, -0.3, -0.18, -0.05], "900 K": [-0.66, -0.48, -0.3, -0.11]}, "conductivity_mass_in_electron_masses": {"300 K": [4.1, 4.1, 4.1, 4.0], "600 K": [3.8, 3.8, 3.8, 3.8], "900 K": [3.7, 3.7, 3.7, 3.7]}, "seebeck_mass_in_electron_masses": {"300 K": [13, 13, 13, 12], "600 K": [9.5, 9.5, 9.5, 9.2], "900 K": [7.9, 7.9, 7.9, 7.7]}, "highest_power_factor_over_relaxation_time_1e10_W_per_m_K2_s": {"300 K": 36, "600 K": 58, "900 K": 72}, "doping_at_that_power_factor_per_cm3": {"300 K": 1e+21, "600 K": 1e+21, "900 K": 1e+21}, "seebeck_coefficient_at_that_power_factor_microvolt_per_K": {"300 K": 227, "600 K": 278, "900 K": 306}, "gap_of_these_bands_eV": 1.89}, "ground_state": {"method": "r²SCAN", "program": "dft", "energy_above_hull_meV_per_atom": 41, "magnetic_order": "none"}, "notes_on_the_results": {"notes": ["The bands are r²SCAN's, corrected by a fit to HSE06's own levels at 34 k-points. Near the edges the fit misses a point that is left out of it by about 3 meV, on average.", "The bands have a gap of 1.89 eV, against a gap of 1.09 eV in r²SCAN with spin–orbit coupling.", "Within 0.3 eV of their top, the valence bands have maxima at Γ (one valley, shared by 2 bands), at H (one valley, 0.01 eV lower) and at Γ (one valley, 0.18 eV lower). Valleys with a barrier of under 15 meV between them count as one.", "The highest power factor is sought among the dopings of 10¹⁷ to 10²¹ per cm³ that give the coefficient the carriers' own sign, and leave the Fermi level within 0.5 eV of the gap. At 300, 600 and 900 K it is still rising at one of those limits.", "The remaining notes are on the crystal's structure and ground state.", "The crystal lies 41 meV per atom above another structure of this formula, a measured one (COD 2106293) in space group P-1."]}, "run_times": {"this_property": ["r²SCAN+SOC single point with band energies, 5 runs (16 atoms, 4×4×4 k-mesh): from 7 s (bands at 4 k-points) to 25 s (bands at 95 k-points) on 16 vCPUs (AMD EPYC), summing to 75 s.", "Gaussian-process model of a hybrid's correction to the bands, 3 runs: 1 to 2 s each on 4 vCPUs (AMD EPYC), summing to 5 s.", "HSE06+SOC single point with band energies, 2 runs (16 atoms, 3×3×3 k-mesh, light settings): 85 s (bands at 12 k-points) and 96 s (bands at 18 k-points) on 16 vCPUs (AMD EPYC).", "BoltzTraP2, band interpolation and Boltzmann transport (16 atoms, 15 bands, 194 irreducible k-points): 11 s on 4 vCPUs (AMD EPYC).", "BoltzTraP2, band interpolation and search for valleys (16 atoms, 15 bands, 194 irreducible k-points): 8 s on 4 vCPUs (AMD EPYC).", "Together these used 70 vCPU-minutes."]}}